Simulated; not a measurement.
{"formula": "Ti2AuAl", "space_group": "P4/mmm", "property": "a calculation that gave no result", "of": {"calculation": "magnetocrystalline anisotropy", "settings": {"functional": "r2SCAN", "self-consistent": false}}, "method": {"name": "magnetocrystalline anisotropy, for the crystal as relaxed in r²SCAN", "program": "dft"}, "notes": ["The remaining notes are on the crystal's structure and ground state.", "r²SCAN can give a metal moments that are too large, or that the real one lacks, and can choose the wrong order."], "structure": {"cell": {"a": 2.88, "c": 7.985}, "sites": [["Ti", "2g", 0, 0, 0.2518], ["Au", "1c", 0.5, 0.5, 0], ["Al", "1d", 0.5, 0.5, 0.5]], "relaxed_in": "r²SCAN", "starting_structure": "a calculated one from the Alexandria database"}, "ground_state": {"method": "r²SCAN", "program": "dft", "energy_above_hull_meV_per_atom": 71, "magnetic_order": "antiferromagnetic"}, "notes_on_the_results": {"notes": ["The anisotropy is not settled, since the spins' response to spin–orbit coupling could not be solved.", "The remaining notes are on the crystal's structure and ground state.", "The crystal lies 71 meV per atom above another structure of this formula, one from OQMD in space group P4/mmm too but with its atoms arranged differently."]}, "run_times": {"this_calculation": ["r²SCAN single point with force-theorem magnetic anisotropy, stopped by an error (8 atoms, 507 k-points, spin-polarised): 16 s on 16 vCPUs (AMD EPYC)."]}}